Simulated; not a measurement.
{"formula": "Hg3HfSe2F6", "space_group": "P-3m1", "property": "refractive index and optical absorption", "method": {"name": "r²SCAN by independent particles, moved to HSE06's gap, without excitons, local fields, phonons or spin–orbit coupling", "program": "dft", "known_error": "In our tests on 54 crystals with direct gaps over 1.2 eV, it missed the refractive index measured below the gap by 3% on average, while Abbe numbers were about a quarter too high, and absorption near the edge was often only half the measured."}, "notes": ["Coordinates of k are in the reciprocal axes of the conventional cell.", "The remaining notes are on the crystal's structure and ground state.", "The gap of a halide in r²SCAN is typically 25 to 35% too narrow, by our tests."], "structure": {"cell": {"a": 7.302, "c": 5.025}, "sites": [["Hg", "3e", 0.5, 0, 0], ["Hf", "1b", 0, 0, 0.5], ["Se", "2d", "1/3", "2/3", 0.2685], ["F", "6i", 0.1313, 0.8687, 0.7248]], "relaxed_in": "r²SCAN", "starting_structure": "a guess, made by putting other elements into another crystal's structure, and relaxing or resizing it with learned potentials"}, "values": {"refractive_index_at_long_wavelengths": 2.03, "electronic_permittivity": 4.1, "refractive_index_at_589_nm": 2.1, "refractive_index_at_589_nm_by_polarisation": {"across c": 2.13, "along c": 2.02}, "birefringence_at_long_wavelengths": 0.094, "birefringence_at_589_nm": 0.106, "abbe_number": 20, "onset_of_direct_absorption_at_1_per_μm_eV": 4.83, "onset_above_band_gap_eV": 0.4, "onset_of_direct_absorption_at_10_per_μm_eV": 4.94, "direct_absorption_at_589_nm_per_μm": 0, "efficiency_of_an_ideal_solar_cell_0.5_μm_thick_by_direct_absorption_percent": 0.0}, "ground_state": {"method": "r²SCAN", "program": "dft", "energy_above_hull_meV_per_atom": 0, "magnetic_order": "none"}, "notes_on_the_results": {"notes": ["Every transition is moved up by 0.69 eV, which makes the least direct gap 4.83 eV, as in HSE06. The band gap in HSE06 is 4.43 eV, and without phonons nothing is absorbed between the two.", "The transition across r²SCAN's least direct gap, at a point near k = (0.15, 0.04, 0), is allowed: its Kane energy 2|p|²/m is 1.38 eV, as a mean over polarisations (2.0 across c and 0.05 along c). Another strong transition lies only 0.11 eV higher, and isn't counted.", "Up to 12 eV, the mean ε₂, smoothed by 0.1 eV, has peaks of 13 at 5.5 eV, 4.2 at 8.2 eV and 3.6 at 10.0 eV.", "The onsets share the error of HSE06's gap. In our tests on crystals other than halides to which it gave 4 to 6 eV, HSE06 missed 14 measured band gaps by 0.4 eV on average, nearly always too narrow, and 28 edges of absorption by as much, either way."]}, "run_times": {"this_property": ["HSE06 single point with band energies (12 atoms, 36 k-points, bands at 4 k-points): 28 s on 16 vCPUs (Intel Xeon).", "r²SCAN single point with independent-particle optics (12 atoms, 72 k-points, 131 bands, k·p interpolation between the k-points): 37 s on 4 vCPUs (AMD EPYC).", "r²SCAN single point with independent-particle optics (12 atoms, 72 k-points, 1 k-point for the optics, 30 empty bands): 14 s on 4 vCPUs (AMD EPYC).", "Together these used 11 vCPU-minutes."]}}